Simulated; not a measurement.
{"film": "amorphous Ga–Zn oxide (Ga:Zn = 1:1)", "defect": "an oxygen vacancy", "method": "Plane-wave PAW DFT in VASP 6.6.1, with the potentials In_d, Ga_d_GW, Zn, O and H, at 450 eV, in a periodic amorphous cell of about 72 metal atoms, made self-consistent at the one k-point (¼, ¼, ¼). Each run begins with a rough one in PBEsol, which in a charged cell gives a BRMIX warning, as it starts from neutral atoms. Every run is a single point at a structure that r²SCAN relaxed in our DFT code, in a cell that a learned potential had quenched. A defect's structure is a minimum from a search about one site. It needn't be the lowest there, nor its charge the stable one. The cell has one defect for about 100 O, and a uniform background cancels any charge. Its O are matched to the perfect film's by the least movement, which also names any vacant site, and a distance from the defect is from the nearest of that site and its H. The O K edge is the absorption of X-rays by one O's 1s electron, in the dipole approximation, as the mean of three polarisations. The cell is made self-consistent, without spin, with a whole 1s electron or half of one taken from that O and from the cell, in the meta-GGA r²SCAN or LAK. With that density held, the empty levels are found at four special k-points. A line's energy is its level, plus the cost in total energy of the whole hole in the same functional, plus one constant for each method, which puts crystalline ZnO's highest peak at 537.6 eV, the median of seven published spectra, which span 1.1 eV. Lines are Gaussians, 1 eV wide at half height, and there are no vibrations or excitations of a second electron. Everything is for 528 to 548 eV. The edge is where the cross-section first reaches 0.25 Mb, the mean energy is weighted by it, and a peak is a maximum that stands out by 3% of the highest. An initial-state shift is the depth of r²SCAN's 1s level with no hole, less the mean in the perfect cell. For that, the levels of the half of the atoms that lie furthest from the defect are aligned with the perfect cell's. The O is the hydroxyl's, or at a vacancy the one within 4 Å whose level the vacancy changes most, up or down. It's compared with the O at the same site of the perfect film. A film's spectrum would be the mean over all its O. The initial-state shifts aren't corrected for the charged defect's periodic images or background. In, Ga and Zn count as bonded to O within 2.65, 2.35 and 2.5 Å, and to H within 2.45, 2.2 and 2.25, and H to O within 1.3.", "film's_making": "The film is modelled by 8 cubic, periodic and stoichiometric cells of 162 atoms, with no surface and no hydrogen of their own. A learned potential cooled each from a melt, at 10 K/ps from 1,900 to 700 K, at no pressure. r²SCAN relaxed the cells to zero pressure, though a cube keeps a shear stress of about 1 GPa, and aged them: it put a vacancy (neutral, and +2) or a proton at each O, or a hydride beside each metal atom, relaxed, undid that and relaxed again, and kept any form that was over 0.04 eV lower with no O–O or metal–metal bond. A wider search can still find lower ones. A sputtered or ALD film isn't made so, and its structure may differ.", "known_errors": "At three sites in r²SCAN with a whole hole, a 3×3×3 mesh in place of the four k-points changed the cross-section by 1% on average, and moved the edge and peaks by at most 0.1 eV, though a faint peak can come or go. No larger cell was tried, and no second code has repeated a spectrum.", "lab_check": "Six measured peaks of crystalline β-Ga₂O₃, In₂O₃ and Mg(OH)₂ were compared with our nearest ones. On the scale that we had fixed beforehand, from the highest peaks of ZnO and MgO, r²SCAN's with a whole hole were 1.0 eV off on average, or 30% of the peaks' spacing, which misses our bar of 15%. That matched different peaks of MgO, so after seeing the spectra we set the scale here on ZnO alone. On it the miss is 0.5 eV (15%) with a whole hole in either functional, which is no fresh test. Half a hole does as well on the oxides, but gives no separate first peak in the hydroxide. The heights weren't checked, and we found no measured spectrum of a film like these or of a defect.", "series": "O K edges: oxygen vacancies in amorphous Ga–Zn oxide (Ga:Zn = 1:1)", "cell": {"name": "cell 2, site 98", "atoms_with_no_defect": "Ga36 Zn36 O90", "side_Å": 12.53, "film's_density_g/cm³": 5.17}, "charge": "+2", "metals_about_the_vacant_site_in_the_perfect_film": "GaZn3", "atoms_within_4_Å_of_the_defect_or_described_below,_by_their_numbers_in_this_cell,_xyz_in_Å": "the vacant site: 0.00 0.00 0.00; Ga 6: -0.12 -2.48 0.01; Zn 47: 2.15 -0.49 -1.41; O 150: -1.70 -1.92 -0.65; Zn 60: 1.16 2.37 0.29; Zn 44: -1.26 -0.84 -2.33; O 112: 2.62 -0.82 0.48; O 141: 2.19 1.51 -1.11; O 75: 0.63 -0.74 -2.73; O 85: -2.56 -0.60 1.86; O 157: 0.20 -2.79 1.72; O 83: -2.50 2.16 0.17; O 149: -0.28 2.45 -2.41; O 136: 1.07 -3.05 -1.24; O 84: 2.43 1.95 1.67; Ga 35: 2.95 0.23 1.97; Zn 63: 0.23 -1.77 3.32; O 146: -0.02 3.73 0.62; Ga 13: -3.35 1.03 1.43; O 76: -2.75 0.39 -2.60; Ga 30: 1.53 2.49 -2.55; Zn 51: -1.19 1.11 3.62", "about_this_form": ["The perfect film here is a lower form of the cell, to which the search for this defect led.", "The film doesn't go back once this defect is undone, so its changes include a lasting rearrangement."], "O": "atom 85", "is": "the most changed O within 4 Å", "neighbours_(and_how_many_O_each_metal_has)": "Ga at 1.86 Å (5 O), Zn at 1.93 Å (4 O), Zn at 1.95 Å (5 O)", "from_the_defect_Å": 3.22, "in_the_perfect_film": "Ga at 1.90 Å (4 O), Ga at 1.97 Å (5 O), Zn at 2.01 Å (4 O), Zn at 2.12 Å (5 O)", "moved_from_there_Å": 0.19, "initial-state_shift_in_r²SCAN_eV": -0.94, "of_which_the_change_from_the_perfect_film_eV": -1.28, "absorption_in_the_perfect_film": {"cross-section_in_Mb_at_every_0.5_eV_from_528_eV": {"r²SCAN, whole hole": "0.00 0.00 0.00 0.00 0.00 0.00 0.00 0.01 0.05 0.14 0.30 0.55 0.85 1.15 1.33 1.21 0.93 0.84 0.98 1.07 1.04 0.91 0.75 0.61 0.55 0.51 0.49 0.47 0.42 0.35 0.30 0.33 0.38 0.40 0.38 0.34 0.30 0.28 0.28 0.31 0.35", "r²SCAN, half a hole": "0.00 0.00 0.00 0.00 0.00 0.00 0.01 0.03 0.08 0.17 0.30 0.45 0.65 0.94 1.20 1.17 0.95 0.92 1.10 1.26 1.36 1.35 1.10 0.87 0.73 0.68 0.66 0.64 0.55 0.42 0.40 0.45 0.51 0.52 0.45 0.39 0.34 0.33 0.34 0.38 0.40", "LAK, whole hole": "0.00 0.00 0.00 0.00 0.00 0.00 0.00 0.02 0.06 0.16 0.34 0.60 0.87 1.11 1.27 1.15 0.88 0.82 0.94 1.02 0.99 0.86 0.69 0.58 0.53 0.50 0.48 0.46 0.42 0.35 0.28 0.32 0.37 0.39 0.39 0.34 0.29 0.27 0.28 0.30 0.33"}, "peaks_in_eV_(and_Mb)": {"r²SCAN, whole hole": "535.0 (1.34), 537.6 (1.07), 544.6 (0.40)", "r²SCAN, half a hole": "535.2 (1.23), 538.2 (1.39), 544.3 (0.52)", "LAK, whole hole": "535.0 (1.27), 537.6 (1.02), 544.6 (0.40)"}, "edge_eV": {"r²SCAN, whole hole": 532.87, "r²SCAN, half a hole": 532.83, "LAK, whole hole": 532.78}, "mean_energy_eV": {"r²SCAN, whole hole": 538.63, "r²SCAN, half a hole": 539.06, "LAK, whole hole": 538.61}}, "absorption_with_the_defect": {"cross-section_in_Mb_at_every_0.5_eV_from_528_eV": {"r²SCAN, whole hole": "0.00 0.00 0.00 0.00 0.01 0.02 0.07 0.14 0.25 0.39 0.60 0.89 1.16 1.07 0.79 0.71 0.77 0.85 0.93 0.87 0.75 0.69 0.70 0.63 0.50 0.42 0.37 0.36 0.38 0.42 0.45 0.45 0.46 0.45 0.41 0.38 0.35 0.35 0.37 0.38 0.35", "r²SCAN, half a hole": "0.00 0.00 0.00 0.01 0.03 0.06 0.11 0.16 0.23 0.33 0.49 0.78 1.06 1.01 0.83 0.80 0.85 0.95 1.09 1.11 1.01 0.96 0.91 0.80 0.67 0.55 0.46 0.45 0.49 0.54 0.57 0.57 0.57 0.53 0.47 0.44 0.42 0.43 0.45 0.42 0.41", "LAK, whole hole": "0.00 0.00 0.00 0.00 0.01 0.03 0.09 0.18 0.29 0.43 0.61 0.88 1.10 0.98 0.74 0.69 0.75 0.84 0.90 0.82 0.70 0.66 0.67 0.60 0.49 0.42 0.37 0.36 0.37 0.40 0.43 0.45 0.47 0.45 0.39 0.35 0.33 0.33 0.35 0.36 0.34"}, "peaks_in_eV_(and_Mb)": {"r²SCAN, whole hole": "534.1 (1.17), 537.0 (0.93), 544.2 (0.46)", "r²SCAN, half a hole": "534.1 (1.08), 537.3 (1.12), 543.7 (0.57), 547.0 (0.45)", "LAK, whole hole": "534.1 (1.10), 536.9 (0.90), 544.1 (0.47)"}, "edge_eV": {"r²SCAN, whole hole": 532.0, "r²SCAN, half a hole": 532.12, "LAK, whole hole": 531.8}, "mean_energy_eV": {"r²SCAN, whole hole": 538.61, "r²SCAN, half a hole": 538.95, "LAK, whole hole": 538.55}}, "change_from_the_perfect_film_eV": {"edge": {"r²SCAN, whole hole": -0.86, "r²SCAN, half a hole": -0.71, "LAK, whole hole": -0.97}, "mean energy": {"r²SCAN, whole hole": -0.02, "r²SCAN, half a hole": -0.11, "LAK, whole hole": -0.07}}, "run_times": ["r²SCAN ground state, with core levels and field gradients, in VASP, 2 runs (161 to 162 atoms): 366 to 987 s each on 16 vCPUs (AMD EPYC, Intel Xeon).", "r²SCAN single point with a core hole, and its absorption at that density, in VASP, 2 runs (161 to 162 atoms): 1,779 to 3,051 s each on 16 vCPUs (AMD EPYC).", "r²SCAN single point with half a core hole, and its absorption at that density, in VASP, 2 runs (161 to 162 atoms): 1,693 to 2,715 s each on 16 vCPUs (AMD EPYC).", "LAK single point with a core hole, and its absorption at that density, in VASP, 2 runs (161 to 162 atoms): 1,743 to 2,510 s each on 16 vCPUs (AMD EPYC).", "LAK ground state, with core levels and field gradients, in VASP, 2 runs (161 to 162 atoms): 675 to 709 s each on 16 vCPUs (AMD EPYC)."]}